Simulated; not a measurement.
{"material": "amorphous Nb₅₃Ba₂₇Si₂₀ oxide", "family": "optical oxide films and glasses", "design": {"base": "Nb", "second": "Si", "second_percent": 20, "third": "Ba", "third_percent": 27, "fourth": null, "fourth_percent": 0}, "nominal_atomic_percent": {"Ba": 9.02, "Nb": 17.7, "O": 66.61, "Si": 6.68}, "method": "One cell of this glass, which learned potentials quenched from the melt and DFT then relaxed. One cell's values scatter about the glass's. Springs kept the hot anions from pairing. So fast a quench leaves more disorder than a real glass has, and the composition may really crystallise or unmix. VASP then calculated the cells in r²SCAN+rVV10 at one k-point, without spin. A cell counts as relaxed if no force is over 0.15 eV/Å. A learned potential proposes how the ions follow a strain or a field, and directions in which it slides are pinned. That can leave one cell's modulus a fifth too high. The moduli are Voigt's averages, an upper bound. Neighbours are counted within 1.32 times the cation's usual distance to its three nearest anions, and their means are over the cations. The mean bond length averages each kind of bond's median. The formation energy is from the elements' crystals and molecules, whose runs had their own cutoff and k-meshes, with no correction. The electrons' responses are plain r²SCAN's. The spectrum is of independent electrons on a finer mesh, with the empty bands raised by HSE06's shift. Tauc's line is fitted where α is 30,000 to 200,000 per cm, and no gap is given where it ends well below the cells' lowest transitions. The index is at 633 nm, from ε∞ in a finite field, with that spectrum's dispersion.", "check_against_measurements": {"summary": "Against measurements on dense films and bulk glasses of oxides and oxynitrides, this method's mean error, and its root-mean-square error in a change, were: density 1% low and 5% (45 cases); Young's modulus 18% low and 21% (29 cases); index 1% high and 3% (34 cases); dielectric constant κ 3% low and 37% (76 cases); Tauc gap 13% low and 23% (31 cases, and 1 with no value). Over amorphous materials of all sorts, they were 1% high and 2% for 50 bond lengths, and 1% high and 13% for 53 coordination numbers. No formation energy or thermal conductivity was compared.", "properties": {"density": {"bar": "met", "least_change_taken_as_resolved": "12%"}, "Young's modulus": {"bar": "missed, with an error in a change of 21% (23% among films), against a bar of 11% and 64% for predicting no change", "least_change_taken_as_resolved": "26%"}, "refractive index": {"bar": "missed, with an error in a change of 4.1% among films, against a bar of 3.5% and 19% for predicting no change", "least_change_taken_as_resolved": "7%"}, "dielectric constant κ": {"bar": "missed, with an error in a change of 37% (45% among films), against a bar of 15% and 90% for predicting no change", "least_change_taken_as_resolved": "57%"}, "Tauc gap": {"bar": "missed, with an error in a change of 23%, against a bar of 9% and 39% for predicting no change", "least_change_taken_as_resolved": "26%"}, "mean bond length": {"bar": "missed, with an error in a change of 2.7% among films, against a bar of 2% and 22% for predicting no change", "least_change_taken_as_resolved": "4%"}, "mean coordination number": {"bar": "missed, with an error in a change of 13% (15% among films), against a bar of 10% and 69% for predicting no change", "least_change_taken_as_resolved": "17%"}}}, "atoms_in_the_cell": {"Ba": 9, "Nb": 18, "O": 66, "Si": 6}, "density_g_per_cm3": 4.453, "youngs_modulus_gpa": 65.205, "mean_coordination": 6.03, "mean_bond_length_angstrom": 2.256, "formation_energy_ev_per_atom": -3.043, "static_dielectric_constant": 15.604, "refractive_index": 1.937, "tauc_gap_ev": 4.506, "bulk_modulus_gpa": 58.562, "shear_modulus_gpa": 24.804, "electronic_dielectric_constant": 3.612, "hse06_gap_between_levels_at_gamma_ev": 4.457, "failures": [], "structure_from_the_learned_potential": {"cubic_cell_side_angstrom": 11.729, "positions_angstrom": {"Ba": [[5.216, 11.684, 8.902], [11.245, 9.202, 1.195], [11.221, 1.402, 7.074], [9.068, 0.639, 3.442], [3.882, 9.127, 3.862], [9.009, 4.681, 1.349], [1.817, 6.266, 6.188], [3.927, 1.286, 1.434], [6.846, 7.484, 8.785]], "Nb": [[4.044, 9.292, 11.279], [4.347, 4.943, 1.134], [0.778, 5.783, 1.322], [0.636, 9.846, 5.36], [2.409, 2.521, 9.443], [6.715, 7.996, 1.336], [4.639, 4.494, 8.417], [7.821, 0.886, 0.062], [10.803, 4.071, 9.898], [7.859, 3.415, 9.172], [7.871, 10.13, 6.432], [8.147, 3.573, 5.541], [5.598, 1.064, 4.901], [2.788, 6.491, 10.133], [10.566, 10.118, 8.682], [9.796, 6.943, 5.882], [2.214, 2.812, 4.439], [4.826, 5.205, 4.764]], "O": [[4.924, 5.432, 2.874], [10.929, 6.597, 0.904], [6.617, 4.907, 5.077], [11.223, 5.861, 4.936], [6.501, 0.586, 1.188], [10.966, 8.724, 4.997], [8.222, 9.818, 4.465], [5.026, 9.101, 9.804], [8.812, 4.628, 10.274], [4.908, 8.741, 1.205], [4.37, 4.38, 6.607], [5.191, 3.449, 0.678], [11.114, 7.281, 7.31], [1.594, 7.174, 2.068], [2.426, 2.027, 11.097], [6.784, 6.268, 0.993], [7.402, 3.188, 7.307], [4.216, 6.377, 8.671], [4.365, 2.645, 8.94], [6.471, 8.165, 3.315], [1.408, 10.365, 3.43], [2.482, 0.855, 8.341], [8.872, 2.012, 1.016], [6.389, 4.8, 9.088], [11.126, 3.83, 11.6], [6.431, 9.703, 7.411], [0.592, 3.131, 9.016], [7.216, 11.246, 10.268], [5.15, 11.594, 3.66], [9.466, 4.091, 4.014], [9.668, 2.798, 8.833], [2.496, 8.294, 10.876], [2.179, 2.166, 6.216], [8.602, 8.262, 6.718], [0.282, 3.341, 4.87], [2.864, 4.486, 9.378], [8.942, 9.334, 9.606], [1.629, 1.386, 3.201], [1.972, 8.607, 5.461], [2.634, 4.419, 1.463], [4.053, 2.31, 4.205], [10.973, 11.551, 9.566], [11.254, 11.693, 2.123], [11.451, 8.603, 9.612], [2.236, 11.217, 5.997], [7.287, 8.78, 11.407], [1.553, 6.971, 8.667], [0.018, 10.234, 7.197], [9.242, 2.14, 5.694], [11.645, 4.591, 2.63], [6.99, 0.038, 5.763], [3.758, 11.061, 11.33], [1.469, 5.746, 11.168], [9.196, 10.973, 7.428], [7.185, 2.108, 10.283], [11.024, 5.891, 9.45], [8.937, 10.884, 0.229], [4.453, 0.837, 6.504], [4.239, 6.227, 11.41], [4.421, 6.859, 5.266], [2.779, 4.584, 4.426], [11.511, 0.035, 4.738], [8.999, 5.343, 6.411], [8.785, 7.167, 4.248], [6.929, 2.372, 4.423], [8.527, 8.583, 2.05]], "Si": [[0.59, 0.069, 3.295], [11.062, 4.451, 4.136], [2.834, 0.73, 6.734], [11.69, 7.223, 8.821], [8.064, 8.453, 3.625], [8.135, 10.041, 10.798]]}}, "structure_relaxed_by_dft": {"cubic_cell_side_angstrom": 11.551, "positions_angstrom": {"Ba": [[5.393, 0.293, 8.519], [11.426, 9.387, 0.765], [11.117, 1.514, 7.029], [8.975, 0.683, 3.425], [4.089, 9.32, 4.288], [7.984, 4.233, 1.714], [1.819, 6.084, 6.437], [3.668, 1.139, 1.478], [6.329, 7.673, 8.316]], "Nb": [[3.573, 9.359, 11.148], [4.283, 4.702, 1.25], [0.947, 5.012, 1.219], [0.714, 9.726, 5.348], [2.375, 2.497, 9.238], [6.309, 7.846, 1.158], [4.692, 4.518, 8.544], [7.481, 0.617, 11.388], [10.755, 4.142, 10.191], [7.881, 3.523, 9.121], [7.676, 10.124, 6.042], [8.146, 3.697, 5.542], [5.556, 1.395, 4.546], [2.648, 6.017, 10.23], [10.394, 9.941, 8.51], [9.661, 7.068, 5.769], [2.07, 3.11, 4.092], [4.897, 5.406, 4.816]], "O": [[4.641, 5.592, 2.919], [0.114, 6.527, 1.493], [6.706, 5.019, 4.817], [11.169, 6.034, 4.836], [5.802, 0.236, 0.259], [10.711, 8.706, 5.113], [8.058, 9.675, 4.113], [4.475, 9.73, 9.637], [8.767, 4.229, 10.688], [4.668, 8.826, 1.128], [4.716, 4.567, 6.702], [5.393, 3.302, 1.259], [10.766, 7.342, 7.451], [2.642, 5.978, 0.737], [2.604, 2.028, 10.896], [6.005, 6.102, 0.796], [7.336, 3.254, 7.228], [4.069, 6.4, 8.853], [4.438, 2.696, 8.908], [6.27, 7.979, 3.161], [1.438, 10.197, 3.39], [2.529, 0.96, 8.018], [8.195, 1.68, 1.137], [6.519, 4.94, 9.1], [10.938, 3.868, 0.515], [6.07, 9.719, 6.792], [0.471, 2.873, 9.304], [7.332, 10.88, 9.687], [5.378, 0.088, 3.336], [9.513, 4.124, 3.872], [9.697, 3.355, 8.605], [2.509, 7.894, 10.745], [2.156, 2.095, 5.774], [8.238, 8.148, 6.436], [0.361, 3.562, 5.263], [2.621, 4.383, 8.707], [8.873, 8.85, 9.387], [1.553, 1.414, 3.158], [1.916, 8.371, 5.369], [2.699, 3.773, 1.977], [4.039, 2.407, 3.958], [10.579, 11.359, 9.503], [11.101, 11.533, 2.069], [11.377, 8.605, 9.674], [2.439, 10.95, 5.821], [6.886, 8.508, 10.976], [1.332, 6.647, 8.842], [0.208, 10.196, 7.198], [9.218, 2.24, 5.613], [0.531, 4.231, 3.025], [7.068, 0.267, 5.494], [2.414, 10.602, 0.186], [1.09, 4.913, 10.738], [9.056, 10.677, 7.204], [7.268, 1.956, 9.907], [10.517, 5.967, 9.694], [8.587, 10.482, 0.195], [4.513, 0.944, 6.178], [4.123, 4.767, 10.767], [4.612, 7.032, 5.5], [2.966, 4.654, 4.666], [11.381, 0.044, 4.718], [9.017, 5.316, 6.283], [8.723, 7.069, 4.048], [6.998, 2.587, 4.165], [8.206, 8.194, 1.732]], "Si": [[0.608, 0.072, 3.26], [11.022, 4.526, 4.272], [2.894, 0.805, 6.398], [11.359, 7.15, 8.951], [7.894, 8.242, 3.348], [7.981, 9.632, 10.468]]}}, "run_times": ["melt and quench on the learned potential PET-MAD-S 1.6 (with VASP's single points, to correct its pressure), 6 runs (99 to 104 atoms): 8,626 to 9,340 s each on 4 vCPUs (AMD EPYC).", "r²SCAN+rVV10 relaxation in VASP, 6 runs (99 to 104 atoms): 611 to 2,366 s each on 16 vCPUs (AMD EPYC, Intel Xeon).", "r²SCAN response to a field in VASP, 4 runs (99 to 102 atoms): 2,970 to 4,806 s each on 16 vCPUs (AMD EPYC, Intel Xeon).", "r²SCAN+rVV10 force constants in VASP, 4 runs (99 to 102 atoms): 629 to 920 s each on 16 vCPUs (AMD EPYC, Intel Xeon).", "r²SCAN+rVV10 elastic constants in VASP, 6 runs (99 to 104 atoms): 1,049 to 2,168 s each on 16 vCPUs (AMD EPYC, Intel Xeon).", "HSE06 levels in VASP, 4 runs (99 to 102 atoms): 397 to 1,471 s each on 16 vCPUs (AMD EPYC, Intel Xeon).", "r²SCAN optical spectrum in VASP, 4 runs (99 to 102 atoms): 1,097 to 1,396 s each on 16 vCPUs (AMD EPYC)."]}